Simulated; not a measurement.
{"formula": "Pt", "space_group": "Fm-3m", "property": "the elastic constants, and the bulk, shear and Young's moduli, in a hybrid", "method": {"name": "small strains in a hybrid, starting from the crystal as relaxed in r²SCANh", "program": "dft", "run_in": "r²SCANh", "in_general": "The crystal is strained slightly along each independent direction, in the hybrid that relaxed it and its own magnetic order. Each cell's atoms are relaxed on a coarse k-mesh, and r²SCAN's change of stress on a fine one corrects for that, except in a magnetic or correlated insulator, or where a strain nearly closes r²SCAN's gap. The moduli are Hill's means at 0 K. The DFT code relaxes the crystal and each strained cell's atoms, and gives the stresses. Our own scripts combine them and fit the constants."}, "caution": "Some of these results are doubtful; see the notes after them.", "values": {"bulk_modulus_in_GPa": null, "shear_modulus_in_GPa": null, "Young's_modulus_in_GPa": null}, "structure": {"cell": {"a": 3.935}, "sites": [["Pt", "4a", 0, 0, 0]], "relaxed_in": "r²SCANh", "starting_structure": "a measured one from the Crystallography Open Database"}, "notes_on_the_results": {"notes": ["There are no reliable elastic constants in r²SCANh. A strained cell lies 1.6 meV per atom higher than it would if its stress were linear in the strain, so the stresses give no reliable elastic constants. That can happen where a strain lets an open shell's orbitals or spins settle into another state, or where the crystal is near an instability.", "A linear fit to the stresses all the same gives, in GPa, C₁₁ = 333, C₁₂ = 227, C₄₄ = 84.2 (atoms relaxed under strains of about 2%). Hill's mean of those gives a bulk modulus of 263 GPa and a shear modulus of 70.0 GPa. These numbers may be far off, and don't count as results."]}, "run_times": {"this_calculation": ["r²SCAN relaxation in a fixed cell for the elastic constants, 2 runs (1 atom, 29×29×29 k-mesh, spin-polarised, 1 step): 16 to 17 s each on 4 vCPUs (AMD EPYC).", "r²SCAN relaxation in a fixed cell for the elastic constants, 4 runs (1 atom, 29×29×29 k-mesh, spin-polarised, 1 step): 20 to 45 s each on 16 vCPUs, summing to 2.5 min.", "r²SCANh relaxation in a fixed cell for the elastic constants, 3 runs (1 atom, 14×14×14 k-mesh, spin-polarised, 1 step): 74 s to 4.2 min each on 16 vCPUs, summing to 8.6 min.", "r²SCAN single point for the elastic constants, 16 runs (1 atom, spin-polarised): from 4 s (14×14×14 k-mesh) to 2.2 min (29×29×29 k-mesh) on 4 vCPUs, summing to 10 min.", "r²SCANh single point for the elastic constants, 2 runs (1 atom, 16×16×16 k-mesh, spin-polarised): 3.8 to 11 min each on 16 vCPUs.", "Together these used 7.6 vCPU-hours."]}}